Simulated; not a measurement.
{"formula": "MgBeSn2P4", "space_group": "I-4", "property": "surface energy and band edges", "of": {"face": "(1 1 2)", "terminations": ["2 P (out of 3 P), with MgBeSn2 at 0.74 Å beneath it as cut", "P (out of 3 P), with P at 0.29 Å beneath it as cut"]}, "method": {"name": "r²SCAN on a slab, with HSE06 for the band edges that are marked so", "program": "dft", "known_error": "In our tests on ten faces, ionisation energies were on average 0.4 eV off in HSE06 and 0.8 in r²SCAN, and up to 1.1 and 1.7 too low (MgO), and seven faces' affinities 0.3 and 0.4 eV off on average, and up to 0.9 and 1.2; the surface energy is untested."}, "notes": ["The band edges given are the crystal's own.", "The surface stress is rough: in our test on one face of a metal, it went from 0.8 to 1.9 N/m with the mesh and the thickness.", "The cut shares one plane's atoms unevenly between the two sides, and a face that ends in a whole plane can have very different values.", "The cut breaks 7.3 Sn–P (2.51 to 2.54 Å), 5.5 Mg–P (2.51 Å) and 1.8 Be–P (2.22 Å) bonds per nm², for the two new faces together.", "The slab's two sides differ, so its energy and stress are their means, and any pair of numbers is in the order of the terminations.", "The slab is bare and stoichiometric. A learned potential (PET-OMat) chose its cut and starting positions, from which r²SCAN relaxed it, with its middle held. A reconstruction may have been missed.", "The values leave out spin–orbit coupling.", "The remaining notes are on the crystal's structure and ground state.", "The gap in r²SCAN is typically 20 to 30% too narrow, by our tests."], "caution": "Some of these results are doubtful; see the notes after them.", "values": {"mean_surface_energy_J_per_m2": 1.11, "ionisation_energy_eV": [5.72, 5.5], "electron_affinity_eV": [4.26, 4.05], "ionisation_energy_hse06_eV": [5.94, 5.75], "electron_affinity_hse06_eV": [4.07, 3.87], "work_function_eV": [5.18, 4.96], "mean_tensile_surface_stress_averaged_over_directions_N_per_m": 0.6, "outer_atoms_move_out_from_slab_middle_A": [{"P": {"least": 0.16, "greatest": 0.31}}, {"P": -0.61}]}, "structure": {"cell": {"a": 5.613, "c": 11.34}, "sites": [["Mg", "2a", 0, 0, 0], ["Be", "2c", 0, 0.5, 0.25], ["Sn", "2b", 0, 0, 0.5], ["Sn", "2d", 0, 0.5, 0.75], ["P", "8g", 0.2251, 0.2739, 0.1346]], "relaxed_in": "r²SCAN", "starting_structure": "a calculated one from the Open Quantum Materials Database", "slab": {"atoms": 48, "thickness_A": 19.5, "surface_cell": {"a": 6.92, "b": 7.94, "gamma": 90.0}}}, "ground_state": {"method": "r²SCAN", "program": "dft", "energy_above_hull_meV_per_atom": 30, "magnetic_order": "none"}, "notes_on_the_results": {"notes": ["Relaxing forms new P–P bonds of 2.15 Å.", "It moves P atoms by up to 1.7 Å, so the values are of a face that has rearranged, and may no longer end as it was cut.", "The slab has no gap, because its faces have states of their own or charge passes between them. Moments or a larger reconstruction could open a gap and lower the energy.", "HSE06 was run on a mesh that is coarse for a slab with no gap, so its band edges are less sure.", "Another cut of this face, which the learned potential puts about as low or lower, wasn't calculated to the end or failed a check."]}, "run_times": {"this_property": ["The learned potential PET-OMat, first guess at the structure, which DFT may not use (8 atoms): 7 s on 4 vCPUs (Intel Xeon).", "The learned potential PET-OMat, screening and relaxations of candidate slabs, 5 runs (at most 128 atoms): from 52 s (1 face) to 5.1 min (14 faces) on 16 vCPUs, summing to 9.7 min.", "r²SCAN single point, 23 runs: from 15 s (40 atoms, 9 k-points, cell with vacuum) to 3.1 min (64 atoms, 48 k-points, cell with vacuum) on 16 vCPUs (Intel Xeon), summing to 28 min.", "r²SCAN single point, 4 runs: from 13 s (8 atoms, 72 k-points) to 25 s (16 atoms, 40 k-points) on 4 vCPUs (Intel Xeon), summing to 76 s.", "r²SCAN single point, 4 runs: from 10 s (8 atoms, 63 k-points) to 71 s (8 atoms, 1,040 k-points) on 4 vCPUs, summing to 2.4 min.", "r²SCAN relaxation in a fixed cell (24 atoms, 9 k-points, cell with vacuum, 6 steps): 82 s on 4 vCPUs (Intel Xeon Platinum 8488C).", "r²SCAN relaxation in a fixed cell, 7 runs (cell with vacuum): from 39 s (40 atoms, 9 k-points, 7 steps) to 3.4 min (48 atoms, 24 k-points, 7 steps) on 16 vCPUs, summing to 13 min.", "r²SCAN single point with band energies (40 atoms, 9 k-points, bands at 20 k-points, cell with vacuum): 27 s on 16 vCPUs (Intel Xeon).", "r²SCAN single point with band energies, 2 runs (8 atoms, bands at 1 k-point): 9 s (75 k-points) and 9 s (4×4×4 k-mesh) on 4 vCPUs (Intel Xeon).", "HSE06 single point with band energies (8 atoms, 75 k-points, bands at 3 k-points): 16 s on 16 vCPUs (AMD EPYC).", "HSE06 single point, 3 runs (cell with vacuum): from 23 s (24 atoms, 4 k-points) to 2.8 min (48 atoms, 6 k-points) on 16 vCPUs (Intel Xeon), summing to 4.4 min.", "Together these used 15 vCPU-hours.", "These runs were for 7 cuts of its faces together."]}}